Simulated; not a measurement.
{"formula": "MgNiO3", "space_group": "Pnma", "property": "orbital make-up of the electronic states", "method": {"name": "r²SCAN+U (U = 2.4 eV on Ni), with Löwdin's projections of the states", "program": "our DFT code", "known_error": "In our tests on eleven compounds of Cr to Ni, VASP's U, which acts on other orbitals than our DFT code's, gave the d states 1 to 9 points more of the valence edge, in one made the lowest empty state another band's, and moved the d states' centre up by up to 0.4 eV and the anion's p down by up to 0.6 in the five where those were compared, while another choice of orbitals often changes a share by 10 to 60% of itself."}, "notes": ["Our DFT code projects the states on free atoms' orbitals, made orthogonal by Löwdin's method, and our own script averages over energy, so counts and shares are approximate.", "A shell's centre is the mean energy of the middle 80% of its filled states, over all its element's atoms, and its marks are the means around their 10% and 90% points. Its count includes its share of the bonds, so a formally empty shell has one too.", "What a shell has below the lowest energy that is counted, as in the 2s bands of N, O and F, is left out, so its count can be short.", "Energies are from the valence-band top, and states are counted down to −12 eV. A shell may have gaps between its marks, so its centre is a mean and needn't be a level. Weight in a distant band can pull a mark far out, and the centre too.", "The U lowers the filled states of the shell that it acts on and raises the empty ones, so these figures depend on its size.", "The shares of the highest filled and the lowest empty state are means over any states that are degenerate with them. Those within 0.3 eV can differ, since a flatter band nearby can outweigh that state.", "The rest of the states lies in shells that aren't named, such as most elements' outer s, or in no orbital, as between the atoms. Most metals' empty p shells aren't projected on, so their neighbours' counts and shares take in part of that weight.", "The remaining notes are on the crystal's structure and ground state.", "In a compound of low-spin Fe, Co or Ni without moments, the gap in r²SCAN+U can be too wide as well as too narrow."], "structure": {"cell": {"a": 5.105, "b": 7.073, "c": 4.861}, "sites": [["Mg", "4c", 0.0731, 0.25, 0.4749], ["Ni", "4a", 0, 0, 0], ["O", "4c", 0.4451, 0.25, 0.6305], ["O", "8d", 0.1981, 0.5681, 0.6912]], "relaxed_in": "r²SCAN+U (U = 2.4 eV on Ni)", "starting_structure": "a guess, made by putting other elements into a known structure and scaling its cell"}, "values": {"filled_shells": {"Ni 3d": {"electrons_per_atom": 8.0, "centre_eV": -3.81, "lower_mark_eV": -5.7, "upper_mark_eV": -1.3}, "O 2p": {"electrons_per_atom": 5.1, "centre_eV": -2.7, "lower_mark_eV": -5.7, "upper_mark_eV": -0.4}}, "shares_within_0.3_eV_of_the_valence_band_top_percent": {"O 2p": 86, "Ni 3d": 12, "the rest": 1}, "shares_within_0.3_eV_of_the_conduction_band_bottom_percent": {"Ni 3d": 54, "O 2p": 41, "the rest": 6}, "shares_of_the_highest_filled_state_percent": {"O 2p": 88, "Ni 3d": 11, "the rest": 1}, "shares_of_the_lowest_empty_state_percent": {"Ni 3d": 59, "O 2p": 35, "the rest": 6}}, "ground_state": {"method": "r²SCAN+U", "program": "our DFT code", "energy_above_hull_meV_per_atom": 172, "magnetic_order": "none"}, "notes_on_the_results": {"notes": ["The remaining notes are on the crystal's structure and ground state.", "Another structure of this formula, one built by analogy with a form of MgMnO₃, in space group R-3, lies 94 meV per atom below the crystal."]}, "run_times": {"this_property": ["Our DFT code, r²SCAN+U single point with density of states (20 atoms, 144 k-points, 1,056-point k-mesh for the density of states): 36 s on 16 vCPUs (AMD EPYC)."]}}